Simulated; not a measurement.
{"material": "amorphous SiO₂/largely crystalline HfO₂ with an oxide layer of 50% Rb and 50% Ta", "family": "dipole layers between amorphous silica and largely crystalline hafnia", "design": {"dopant": "Rb", "codopant": "Ta", "share": 50}, "added_cations_1e14_per_cm2": {"Rb": 3.63, "Ta": 3.63}, "method": "Learned potentials made this structure. NEP89 quenched the two films, and PET-MAD relaxed them, and then, with every mass set to 25 u, melted the middle of the stack at 5000 K, held it at 3200 K for 4.5 ps, cooled it to 1400 K in 9 ps and then to 100 K, and relaxed it. r²SCAN at 500 eV (PAW, Γ point, dipole correction) then relaxed it for up to 12 steps, towards 0.12 eV/Å. Atoms tagged 0 stayed where the potentials put them, and those tagged 2 moved as one body. The undoped stacks' and crystalline oxides' values were calculated beforehand in the DFT code, with the same PAW files. A threshold shift is the vacuum step of a blank, which is the same stack with a layer of HfO₂, less this stack's.", "check_against_measurements": "This method missed its check: for six elements, differences between mean shifts were 0.32 V off, where 0.25 was allowed and predicting no change gives 0.44. That supports a large change's direction, and not its size. The other quantities are unchecked. No measured shift was compared for Rb.", "limits": "There is no silicon channel, gate metal or fixed charge, and the layer was put at the interface by hand. The potentials have no explicit long-range electrostatics. PET-MAD's energies favour large dipoles more than r²SCAN's do, so it probably exaggerates differences between layers. The slab's free faces can set its gap. The melt's height is fixed by an assumed volume for each oxide, which the added thickness mostly repeats.", "note": "This is one small glass. Its step scatters from glass to glass by 0.6 to 1.2 V, depending on the layer, so only the mean of many is a prediction. A state's shares are as the DFT code divides it among the atoms, and another division would give other shares.", "zero_of_the_shifts": "The blank only adds HfO₂ to HfO₂, which should shift nothing, yet its vacuum step lies 0.26 ± 0.05 V from that of the stack with no layer, for an unknown cause. So the zero of these shifts is unsure by about that much, and those from the blank were mostly more negative than the measured ones.", "threshold_shift_of_all_cells_V": {"mean": -1.18, "standard_error": 0.084, "cells": 128, "mean_from_the_stack_with_no_layer": -0.916}, "r2SCAN": {"vacuum_step_hafnia_less_silica_eV": -0.742, "slab_gap_eV": 2.953, "highest_filled_state_shares": {"Si": 0.06, "O": 0.94, "Hf": 0.0, "Ta": 0.0, "Rb": 0.01}, "lowest_empty_state_shares": {"Si": 0.01, "O": 0.34, "Hf": 0.08, "Ta": 0.57, "Rb": 0.0}, "threshold_shift_V": -0.654, "largest_force_left_eV_per_angstrom": 0.856, "dopants": {"Rb": {"effective_coordination_number": 6.63, "oxygen_bond_angstrom": 2.998, "share_of_its_oxygens_on_Si": 0.59, "share_of_its_oxygens_on_Hf": 0.33}, "Ta": {"effective_coordination_number": 4.63, "oxygen_bond_angstrom": 1.919, "share_of_its_oxygens_on_Si": 0.21, "share_of_its_oxygens_on_Hf": 0.74}}, "Si_O_Si_bridges": 46, "oxygens_on_one_Si": 5, "O_O_bonds": 0}, "structure_from_the_learned_potentials": {"cell_angstrom": [10.5, 10.5, 29.0], "elements": "Si O O Si O O O O O O O O O O Si O O O O Si O Si O Si O O O Si O O Si O Si Si O O O O O Si O O Si Si Si Si Si O O O O O O Si Si O O O Si Si Si Si O O O O O O Si Si O O O O Hf O O Hf Hf O O Hf O O O O O Hf Hf O O Hf Hf O O Hf O O O O O Hf O O O Hf Hf Hf O O Hf O O O Hf O O O O O O O O Hf O Hf Hf Hf Hf O O O O O O O O Hf Hf Hf Hf O O O Ta Ta O O Rb O Ta Rb O O Ta O Rb Rb O O O O O O", "tags": "10011111001101001000000010101101100110010001010000011001001111001111100122122122222111111222112121112121222112121222112211221121211122121222111111111111111111111111", "positions_angstrom": [[5.385, 4.849, 9.607], [6.033, 1.217, 6.086], [3.886, 8.082, 8.402], [3.456, 5.255, 11.757], [3.626, 3.688, 12.151], [1.999, 5.719, 12.306], [0.064, 0.757, 8.876], [5.713, 3.265, 9.887], [4.447, 2.524, 7.813], [1.002, 2.716, 5.049], [6.215, 3.324, 12.502], [7.544, 1.882, 10.81], [8.086, 0.843, 7.772], [1.367, 7.996, 9.504], [3.244, 1.565, 8.342], [6.092, 9.52, 7.618], [0.289, 2.433, 10.903], [9.304, 9.105, 7.821], [6.905, 5.936, 5.815], [1.547, 9.244, 5.653], [5.449, 5.414, 8.065], [9.769, 4.477, 8.282], [0.288, 3.91, 7.182], [2.596, 6.413, 5.776], [6.905, 10.206, 12.113], [10.462, 9.365, 5.374], [8.605, 10.118, 10.162], [6.982, 0.121, 6.788], [2.785, 7.649, 14.054], [3.91, 5.323, 10.183], [2.14, 1.703, 5.664], [8.578, 4.021, 11.502], [3.787, 7.848, 12.776], [4.805, 9.402, 8.589], [7.857, 9.764, 5.72], [8.986, 3.232, 8.999], [2.903, 8.352, 11.511], [8.753, 5.523, 7.592], [1.642, 5.239, 5.178], [4.746, 2.654, 12.7], [5.622, 3.816, 5.914], [9.032, 7.354, 5.757], [8.516, 5.862, 6.028], [8.188, 0.561, 11.516], [4.952, 2.414, 6.262], [0.993, 1.164, 10.145], [9.152, 8.893, 6.186], [4.192, 6.049, 5.757], [2.104, 0.169, 5.112], [2.278, 7.878, 5.071], [9.487, 4.816, 5.167], [2.491, 1.71, 9.766], [1.194, 10.28, 11.006], [5.515, 5.344, 6.429], [2.284, 7.912, 8.153], [5.165, 9.646, 10.191], [2.138, 6.531, 7.331], [2.01, 1.713, 7.3], [9.139, 0.01, 8.692], [1.414, 8.662, 10.992], [9.716, 3.57, 10.459], [6.992, 3.452, 11.014], [3.814, 0.082, 8.18], [1.738, 9.137, 7.257], [10.436, 4.932, 9.73], [9.268, 0.703, 12.618], [6.642, 5.265, 10.583], [4.653, 1.116, 12.12], [5.35, 10.163, 11.744], [0.465, 4.179, 5.592], [3.65, 2.209, 5.315], [4.869, 9.04, 12.868], [7.363, 10.083, 23.884], [2.115, 3.072, 23.902], [1.711, 8.304, 19.733], [2.115, 10.076, 23.89], [4.558, 6.569, 23.951], [9.523, 1.435, 17.52], [5.987, 3.072, 22.41], [9.802, 3.076, 23.948], [7.362, 3.079, 23.878], [0.742, 10.077, 22.418], [9.804, 6.579, 23.942], [0.814, 1.434, 18.303], [0.852, 4.572, 18.312], [6.076, 10.069, 20.281], [0.866, 3.261, 20.367], [5.122, 3.704, 18.702], [5.297, 8.323, 19.543], [2.114, 6.579, 23.9], [4.558, 3.067, 23.946], [0.744, 3.078, 22.427], [2.267, 4.909, 19.711], [5.018, 2.783, 16.962], [10.127, 4.826, 22.132], [3.271, 6.634, 17.011], [2.151, 8.324, 21.938], [10.284, 8.21, 18.743], [1.88, 8.854, 17.481], [1.983, 3.57, 15.734], [7.399, 8.326, 21.933], [9.717, 4.389, 19.533], [10.126, 8.328, 22.126], [0.901, 6.447, 20.379], [2.154, 4.829, 21.945], [8.657, 8.327, 23.515], [3.407, 1.319, 23.523], [8.722, 8.398, 20.098], [9.061, 4.845, 17.552], [7.401, 4.834, 21.929], [2.057, 1.496, 19.775], [4.558, 10.069, 23.948], [9.878, 10.104, 16.604], [9.804, 10.077, 23.941], [8.654, 1.327, 23.512], [7.398, 1.327, 21.926], [3.644, 0.02, 15.776], [4.633, 8.304, 17.425], [10.126, 1.33, 22.128], [4.871, 1.32, 22.127], [4.461, 6.386, 12.483], [8.656, 6.149, 19.772], [4.876, 4.823, 22.135], [3.406, 8.319, 23.524], [6.183, 2.819, 20.121], [7.371, 1.145, 19.757], [8.654, 4.826, 23.515], [7.754, 6.314, 17.99], [5.988, 10.073, 22.416], [8.895, 2.628, 19.274], [8.851, 10.293, 20.058], [3.444, 3.289, 19.863], [2.151, 1.332, 21.938], [4.874, 8.32, 22.133], [8.842, 7.335, 16.529], [7.364, 6.578, 23.894], [7.28, 8.2, 18.732], [0.745, 6.577, 22.423], [5.993, 6.573, 22.421], [3.41, 4.82, 23.528], [0.233, 4.546, 16.294], [5.688, 6.653, 20.369], [3.504, 9.217, 19.588], [1.346, 6.519, 16.527], [10.417, 8.335, 16.687], [1.014, 6.91, 13.605], [0.04, 5.526, 14.409], [4.204, 5.515, 15.477], [0.873, 0.897, 14.176], [3.031, 6.744, 19.044], [3.826, 3.719, 15.814], [7.164, 5.738, 13.67], [7.547, 0.969, 17.799], [0.389, 7.891, 12.028], [3.452, 9.938, 17.436], [6.124, 5.262, 17.945], [6.453, 0.564, 15.185], [8.568, 7.257, 10.104], [9.851, 2.748, 16.104], [3.436, 4.718, 17.741], [0.321, 8.26, 14.786], [3.511, 1.013, 18.455], [4.468, 2.696, 14.31], [1.14, 10.157, 20.344]]}, "structure_after_r2SCAN": {"cell_angstrom": [10.5, 10.5, 29.0], "elements": "Si O O Si O O O O O O O O O O Si O O O O Si O Si O Si O O O Si O O Si O Si Si O O O O O Si O O Si Si Si Si Si O O O O O O Si Si O O O Si Si Si Si O O O O O O Si Si O O O O Hf O O Hf Hf O O Hf O O O O O Hf Hf O O Hf Hf O O Hf O O O O O Hf O O O Hf Hf Hf O O Hf O O O Hf O O O O O O O O Hf O Hf Hf Hf Hf O O O O O O O O Hf Hf Hf Hf O O O Ta Ta O O Rb O Ta Rb O O Ta O Rb Rb O O O O O O", "tags": "10011111001101001000000010101101100110010001010000011001001111001111100122122122222111111222112121112121222112121222112211221121211122121222111111111111111111111111", "positions_angstrom": [[5.406, 4.792, 9.583], [6.033, 1.217, 6.086], [3.886, 8.082, 8.402], [3.554, 5.218, 11.769], [3.701, 3.651, 12.188], [2.106, 5.696, 12.335], [0.072, 0.761, 8.849], [5.731, 3.208, 9.842], [4.447, 2.524, 7.813], [1.002, 2.716, 5.049], [6.26, 3.211, 12.433], [7.594, 1.851, 10.704], [8.086, 0.843, 7.772], [1.414, 7.987, 9.516], [3.244, 1.565, 8.342], [6.092, 9.52, 7.618], [0.306, 2.411, 10.885], [9.304, 9.105, 7.821], [6.905, 5.936, 5.815], [1.547, 9.244, 5.653], [5.449, 5.414, 8.065], [9.769, 4.477, 8.282], [0.288, 3.91, 7.182], [2.596, 6.413, 5.776], [6.936, 10.202, 12.027], [10.462, 9.365, 5.374], [8.65, 10.089, 10.137], [6.982, 0.121, 6.788], [3.054, 7.623, 14.142], [3.938, 5.245, 10.179], [2.14, 1.703, 5.664], [8.597, 3.958, 11.491], [3.896, 7.831, 12.767], [4.805, 9.402, 8.589], [7.857, 9.764, 5.72], [8.999, 3.219, 8.979], [2.939, 8.373, 11.576], [8.753, 5.523, 7.592], [1.642, 5.239, 5.178], [4.801, 2.542, 12.638], [5.622, 3.816, 5.914], [9.032, 7.354, 5.757], [8.516, 5.862, 6.028], [8.216, 0.551, 11.454], [4.952, 2.414, 6.262], [1.008, 1.144, 10.118], [9.152, 8.893, 6.186], [4.192, 6.049, 5.757], [2.104, 0.169, 5.112], [2.278, 7.878, 5.071], [9.487, 4.816, 5.167], [2.497, 1.726, 9.759], [1.237, 10.268, 10.968], [5.515, 5.344, 6.429], [2.284, 7.912, 8.153], [5.206, 9.57, 10.156], [2.138, 6.531, 7.331], [2.01, 1.713, 7.3], [9.152, 0.008, 8.672], [1.456, 8.643, 11.008], [9.731, 3.545, 10.443], [7.023, 3.405, 10.955], [3.814, 0.082, 8.18], [1.738, 9.137, 7.257], [10.445, 4.912, 9.73], [9.258, 0.679, 12.581], [6.685, 5.184, 10.54], [4.651, 1.064, 11.944], [5.389, 10.128, 11.67], [0.465, 4.179, 5.592], [3.65, 2.209, 5.315], [4.991, 9.009, 12.808], [7.101, 10.205, 23.238], [1.853, 3.194, 23.255], [1.44, 8.422, 19.032], [1.853, 10.199, 23.243], [4.296, 6.691, 23.304], [9.16, 1.732, 16.931], [5.725, 3.194, 21.764], [9.54, 3.198, 23.301], [7.1, 3.202, 23.231], [0.48, 10.2, 21.771], [9.542, 6.701, 23.295], [0.427, 1.613, 17.724], [0.638, 4.727, 17.692], [5.766, 10.197, 19.638], [0.603, 3.418, 19.714], [4.988, 4.255, 18.401], [4.995, 8.407, 18.898], [1.853, 6.701, 23.254], [4.296, 3.189, 23.299], [0.482, 3.2, 21.78], [2.04, 5.072, 19.067], [5.07, 3.007, 16.911], [9.865, 4.949, 21.486], [3.436, 6.594, 16.212], [1.889, 8.447, 21.292], [9.936, 8.374, 18.102], [1.465, 9.097, 16.88], [1.898, 3.394, 15.364], [7.137, 8.448, 21.286], [9.47, 4.615, 18.902], [9.864, 8.45, 21.48], [0.637, 6.583, 19.719], [1.892, 4.952, 21.298], [8.395, 8.449, 22.868], [3.145, 1.442, 22.877], [8.428, 8.602, 19.521], [8.901, 5.108, 16.878], [7.139, 4.957, 21.282], [1.761, 1.645, 19.119], [4.296, 10.192, 23.302], [9.467, 10.466, 15.894], [9.542, 10.199, 23.294], [8.392, 1.449, 22.865], [7.136, 1.45, 21.28], [3.292, 0.037, 15.09], [4.437, 8.452, 16.783], [9.864, 1.452, 21.481], [4.609, 1.442, 21.48], [4.568, 6.385, 12.387], [8.378, 6.336, 19.136], [4.614, 4.945, 21.489], [3.145, 8.441, 22.877], [5.965, 3.039, 19.607], [7.006, 1.304, 19.128], [8.392, 4.949, 22.869], [7.592, 6.575, 17.285], [5.726, 10.195, 21.769], [8.549, 2.901, 18.627], [8.537, 10.487, 19.46], [3.234, 3.462, 19.298], [1.889, 1.454, 21.292], [4.612, 8.443, 21.486], [8.446, 7.748, 15.832], [7.102, 6.7, 23.248], [6.984, 8.361, 18.171], [0.483, 6.7, 21.777], [5.731, 6.695, 21.774], [3.148, 4.942, 22.882], [0.18, 4.504, 15.723], [5.245, 6.64, 19.674], [3.237, 9.358, 18.902], [1.581, 6.191, 15.544], [10.006, 8.758, 16.156], [1.066, 6.82, 13.619], [-0.272, 5.585, 13.964], [4.259, 5.168, 14.939], [0.979, 1.096, 13.775], [2.702, 6.908, 18.216], [3.773, 3.505, 15.592], [7.308, 5.326, 13.792], [7.263, 1.072, 17.208], [0.448, 7.85, 11.984], [3.137, 10.015, 16.762], [5.821, 5.77, 17.166], [6.655, -0.185, 14.862], [8.602, 7.242, 10.285], [9.557, 2.919, 15.447], [3.28, 4.805, 17.233], [0.339, 8.379, 14.514], [3.097, 1.168, 17.666], [4.562, 2.395, 14.234], [0.875, 10.276, 19.678]]}, "run_times": ["melt and quench of 2 cells with the learned potential PET-MAD, 64 runs (164 atoms): 2,657 to 6,683 s each on 4 vCPUs (AMD EPYC, Intel Xeon).", "r²SCAN relaxation, 128 runs (164 atoms): 102 to 1,099 s each on 16 vCPUs (AMD EPYC, Intel Xeon).", "HSE06 single point, 4 runs (164 atoms): 450 to 1,037 s each on 16 vCPUs (AMD EPYC, Intel Xeon)."]}